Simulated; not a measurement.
{"formula": "Y3RuSn3", "space_group": "C2/m", "property": "orbital make-up of the electronic states", "method": {"name": "r²SCAN, with Löwdin's projections of the states", "program": "our DFT code", "known_error": "In our tests on 61 crystals, our DFT code and VASP agreed within 0.05 eV on a centre and 1 point on a share nine times in ten, but another choice of orbitals often changes a share by 10 to 60% of itself, and typically moves a centre by 0.1 eV, or by 0.3 for an early metal's d and 0.7 for a metal's p."}, "notes": ["Our DFT code projects the states on free atoms' orbitals, made orthogonal by Löwdin's method, and our own script averages over energy, so counts and shares are approximate.", "A shell's centre is the mean energy of the middle 80% of its filled states, over all its element's atoms, and its marks are the means around their 10% and 90% points. Its count includes its share of the bonds, so a formally empty shell has one too.", "Energies are from the Fermi level, and states are counted down to −12 eV, or −17 for Y 4d, Sn 5s and Sn 5p. A shell may have gaps between its marks, so its centre is a mean and needn't be a level. Weight in a distant band can pull a mark far out, and the centre too.", "Densities of states are of both spins, and are converged to about 5%, except beside narrow peaks and in dips. Those at the Fermi level are averaged over about 0.1 eV, so beside a steep edge they take in its tail.", "The rest of the states lies in shells that aren't named, such as most elements' outer s, or in no orbital, as between the atoms. Most metals' empty p shells aren't projected on, so their neighbours' counts and shares take in part of that weight.", "The d shell of Y is wide enough to take in part of the neighbours' states, so its weight in the filled states and at the Fermi level can be too high.", "These states are calculated without spin–orbit coupling, which would split Sn 5p."], "caution": "The crystal's structure or ground state is in some doubt; see the notes after the results.", "values": {"filled_shells": {"Y 4d": {"electrons_per_atom": 2.0, "centre_eV": -1.96, "lower_mark_eV": -6.2, "upper_mark_eV": -0.2}, "Ru 4d": {"electrons_per_atom": 7.6, "centre_eV": -1.77, "lower_mark_eV": -3.4, "upper_mark_eV": -0.6}, "Sn 5s": {"electrons_per_atom": 1.3, "centre_eV": -7.76, "lower_mark_eV": -9.3, "upper_mark_eV": -4.6}, "Sn 5p": {"electrons_per_atom": 2.9, "centre_eV": -2.6, "lower_mark_eV": -5.0, "upper_mark_eV": -0.9}}, "states_at_the_fermi_level_per_eV_per_atom": 0.63, "mean_states_per_eV_per_atom_in_ranges_from_the_fermi_level": {"−1.5 to 0 eV": 0.81, "−0.3 to 0 eV": 0.69, "0 to 0.3 eV": 0.59, "0 to 1.5 eV": 0.52}, "shares_at_the_fermi_level_percent": {"Y 4d": 54, "Sn 5p": 20, "Ru 4d": 19, "Sn 5s": 1, "the rest": 6}, "states_at_the_fermi_level_per_eV_per_atom_of_its_element": {"Y 4d": 0.8, "Ru 4d": 0.84, "Sn 5s": 0.021, "Sn 5p": 0.29}}, "structure": {"cell": {"a": 11.139, "b": 4.441, "c": 15.002, "beta": 108.68}, "sites": [["Y", "4i", 0.0216, 0, 0.3822], ["Y", "4i", 0.1009, 0, 0.9225], ["Y", "4i", 0.2361, 0, 0.2419], ["Ru", "4i", 0.2596, 0, 0.6163], ["Sn", "4i", 0.3506, 0, 0.4638], ["Sn", "4i", 0.3756, 0, 0.923], ["Sn", "4i", 0.4776, 0, 0.7652]], "relaxed_in": "r²SCAN", "starting_structure": "a calculated one from the Alexandria database"}, "ground_state": {"method": "r²SCAN", "program": "our DFT code", "energy_above_hull_meV_per_atom": 24, "magnetic_order": "ferromagnetic", "kind_of_order_is_decided_in_this_method": false}, "notes_on_the_results": {"notes": ["Within 1.5 eV of the Fermi level the density of states, per eV and atom and averaged over about 0.1 eV, is highest (1.22) at −1.40 eV. Within 1.5 eV of the Fermi level it is lowest (0.41) at +1.30 eV.", "The remaining notes are on the crystal's structure and ground state.", "The magnetic order is undecided, since the lowest states are too close to rank with confidence. DFT often gives a metal weak moments that the real one lacks, so this one's may not be real."]}, "run_times": {"this_property": ["Our DFT code, r²SCAN single point with density of states (14 atoms, 9×9×9 k-mesh, 16×16×16 k-mesh for the density of states, spin-polarised): 10 min on 16 vCPUs (AMD EPYC)."]}}